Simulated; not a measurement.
{"formula": "KNaNdNbO5", "space_group": "P4/nmm", "property": "dielectric response", "method": {"name": "r²SCAN perturbation theory, at 0 K", "program": "our DFT code", "known_error": "In our tests against measurements, in r²SCAN, electronic permittivities under 5, in transition metals' compounds, were typically 10% off (4 crystals), and static ones under 20 were 4% off (85, mostly measured at room temperature); in oxides with 4f in the core, three electronic ones were within 7% and four static ones under 30 were 1 to 22% off."}, "notes": ["The indices and the reflectance, at normal incidence, hold well below the gap and above the vibrations, and the polarisability is by Clausius and Mossotti's relation. A single permittivity is a mean over directions, and the single index and the reflectance follow from the mean electronic permittivity. The principal indices are listed lowest first, and the birefringence is their spread.", "Tensors have x along a and y in the plane of a and b, and a Born tensor is that of the atom at its site's listed position, with a row for each direction of the field. An element's sites are numbered in the structure's order.", "The listed frequencies are harmonic, at Γ and transverse, with each degenerate set given once. Stability away from Γ wasn't calculated.", "The remaining notes are on the crystal's structure and ground state.", "Nd is calculated as trivalent, with its 4f electrons held in the core, so their moment and levels are left out. Its PAW file is pslibrary's, regenerated with an added f projector that was set by agreement with VASP.", "The gap in r²SCAN is usually too narrow, but the 4f levels that are left out, above all Pr's and Tb's, can really lie inside a wide gap, and make the real one narrower still."], "values": {"static_permittivity": 12.9, "electronic_permittivity": 3.37, "ionic_permittivity": 9.56, "refractive_index": 1.84, "principal_refractive_indices": [1.797, 1.856, 1.856], "birefringence": 0.059, "reflectance_below_the_gap": 0.087, "electronic_polarisability_Å3_per_formula_unit": 14.3, "static_permittivity_tensor": [[12.6, 0, 0], [0, 12.6, 0], [0, 0, 13.6]], "electronic_permittivity_tensor": [[3.44, 0, 0], [0, 3.44, 0], [0, 0, 3.23]], "born_charges_e": [{"site": "K", "mean": 1.22, "tensor": [[1.17, 0, 0], [0, 1.17, 0], [0, 0, 1.31]]}, {"site": "Na", "mean": 1.21, "tensor": [[1.22, 0, 0], [0, 1.22, 0], [0, 0, 1.19]]}, {"site": "Nd", "mean": 3.84, "tensor": [[4.04, 0, 0], [0, 4.04, 0], [0, 0, 3.45]]}, {"site": "Nb", "mean": 4.33, "tensor": [[4.78, 0, 0], [0, 4.78, 0], [0, 0, 3.44]]}, {"site": "O1", "mean": -1.82, "tensor": [[-1.1, 0, 0], [0, -1.1, 0], [0, 0, -3.26]]}, {"site": "O2", "mean": -2.19, "tensor": [[-2.52, -0.3, -0.63], [-0.3, -2.52, -0.63], [-0.33, -0.33, -1.53]]}], "infrared_active_frequencies_cm-1": [78, 102, 156, 178, 206, 246, 250, 286, 362, 400, 579, 715, 809], "permittivity_that_each_adds": [2.5, 0.15, 2.81, 0.03, 0.2, 0.27, 0.6, 0.29, 1.65, 0.29, 0.58, 0.13, 0.06], "other_optical_frequencies_cm-1": [66, 95, 118, 126, 149, 156, 163, 188, 192, 240, 250, 269, 271, 351, 398, 433, 481, 492, 531, 551, 591, 735, 809], "highest_polar_longitudinal_frequency_cm-1": 850}, "structure": {"origin_choice": 2, "cell": {"a": 5.736, "c": 8.247}, "sites": [["K", "2a", 0.75, 0.25, 0], ["Na", "2c", 0.25, 0.25, 0.2413], ["Nd", "2b", 0.75, 0.25, 0.5], ["Nb", "2c", 0.25, 0.25, 0.7439], ["O", "2c", 0.25, 0.25, 0.9667], ["O", "8j", 0.0199, 0.0199, 0.6725]], "relaxed_in": "r²SCAN", "starting_structure": "a calculated one from the Materials Project"}, "ground_state": {"method": "r²SCAN", "program": "our DFT code", "energy_above_hull_meV_per_atom": 0, "magnetic_order_without_4f_moments": "none"}, "notes_on_the_results": {"notes": ["Of the 9.56 that the ions add to the mean permittivity, 2.81 comes from the vibration at 156 cm⁻¹ (kinetic energy 42% O, 28% Nd, 18% Nb and 12% K), 2.50 from that at 78 cm⁻¹ (87% K) and 1.65 from that at 362 cm⁻¹ (69% O and 30% Nb). The polar vibrations' mean frequency, weighted by what each adds and taken over inverse squares, is 128 cm⁻¹.", "The lowest optical vibration's kinetic energy is 90% K, and the highest one's 93% O.", "The structure's symmetry forbids piezoelectricity."]}, "run_times": {"this_property": ["Our DFT code, r²SCAN DFPT Γ-point phonons, permittivity and Born charges with their ground state (18 atoms, 36 k-points): 3.6 min on 16 vCPUs (AMD EPYC)."]}}